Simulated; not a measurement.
{"formula": "Y2Ni3PdGe4", "space_group": "P-4m2", "property": "phonon-limited electrical resistivity", "method": {"name": "Harmonic phonons and their coupling to the electrons by linear response in r²SCAN, without spin–orbit coupling, and then the Boltzmann equation, whose result our own script scales to the converged plasma energy", "program": "dft", "known_error": "In our tests it gave 0.35 to 1.6 times the measured resistivities of 37 compounds, and typically 0.85 times."}, "notes": ["Ni and Pd are ordered here on sites with like surroundings, over which a real sample may mix them at random. The resistivity is the ordered model's. Scattering by disorder is left out, and can far outweigh the phonons', so the disordered alloy's may be many times higher.", "The mesh of phonons stands for a supercell 12 Å wide. The electrons' smearing of 0.4 eV, with which the phonons were calculated, can hide a weak charge-density wave. For the sums over the Fermi surface, the phonons and their coupling were interpolated onto a much denser mesh.", "The resistivity that is given without an axis is the inverse of the conductivity's mean over directions, the mean free path is a mean too, and the plasma energy a root mean square.", "In our tests on 20 superconductors, λ in r²SCAN was typically 1.5 times the value inferred from experiment."], "caution": "Some of these results are doubtful; see the notes after them.", "structure": {"cell": {"a": 4.094, "c": 9.725}, "sites": [["Y", "2g", 0, 0.5, 0.2552], ["Ni", "1a", 0, 0, 0], ["Ni", "2g", 0, 0.5, 0.6206], ["Pd", "1b", 0.5, 0.5, 0], ["Ge", "1c", 0.5, 0.5, 0.5], ["Ge", "1d", 0, 0, 0.5], ["Ge", "2g", 0, 0.5, 0.8591]], "relaxed_in": "r²SCAN", "starting_structure": "a calculated one from the Alexandria database"}, "values": {"resistivity_300K_microohm_cm": 23, "resistivity_by_axis_300K_microohm_cm": {"a": 20, "c": 30}, "resistivity_rise_300K_percent_per_K": 0.36, "resistivity_77K_microohm_cm": 3.8, "resistivity_of_8nm_wire_along_best_of_three_axes_300K_microohm_cm": 31, "current_weighted_mean_free_path_300K_nm": 5.6, "drude_lifetime_300K_fs": 9.3, "electronic_thermal_conductivity_by_wiedemann_franz_300K_W_per_m_K": 32, "plasma_energy_eV": 4.8, "plasma_energy_by_axis_eV": {"a": 5.1, "c": 4.1}, "root_mean_square_fermi_speed_1e6_m_per_s": 0.52, "states_of_both_spins_at_fermi_level_per_eV_per_atom": 0.53, "electron_phonon_coupling_lambda": 0.44, "transport_electron_phonon_coupling": 0.47, "phonon_energy_below_which_half_of_the_transport_coupling_lies_meV": 15, "phonon_energy_below_which_half_of_the_resistivity_at_77K_lies_meV": 13}, "ground_state": {"method": "r²SCAN", "program": "dft", "energy_above_hull_meV_per_atom": 7, "magnetic_order": "none"}, "notes_on_the_results": {"notes": ["In μΩ cm, the resistivity is 1207 times the transport coupling, λ_tr, over the square of the plasma energy in eV, times 0.96 for how fully 300 K excites the phonons, and times 0.95 for the rest: the current favours the states that scatter least, and the bands change within kT of the Fermi level. The rise with temperature and the value at 77 K are by Ziman's formula, which at 77 K lay 10 to 80% above the full Boltzmann equation in our tests.", "The wire is a square one along a, the best of three directions at right angles, whose walls scatter every electron diffusely. Wires in other directions may differ: in our two tests on cubic metals, they gave up to 7% more in NiAl, and about twice as much in ReO₃.", "The mean free path isn't scaled to the converged plasma energy, and its convergence with the mesh for the Fermi surface wasn't checked. With an eighth of the points on the mesh for the Fermi surface, the resistivity comes out within 1%, and the wire's differs by under 1%. The full mesh's density of states is within 3% of the converged one. The phonons' own mesh wasn't refined. At q = (0, 0, 0.5), q = (0.5, 0, 0.5) and q = (0.5, 0.5, 0.5) in the reciprocal axes of the cell that is given, where a distortion would double the primitive cell, the phonons are merely interpolated, so an instability there could be missed."]}, "run_times": {"this_property": ["r²SCAN single point, 2 runs (10 atoms): 14 s (64 k-points) and 80 s (576 k-points) on 4 vCPUs (Intel Xeon).", "r²SCAN relaxation (10 atoms, 256 k-points, 4 steps): 24 s on 16 vCPUs (Intel Xeon).", "r²SCAN DFPT electron–phonon coupling with its ground state, Boltzmann resistivity and Eliashberg equations (10 atoms, 216 k-points, 8-point q-mesh, 4,096-point fine k- and q-mesh): 38 min on 60 vCPUs (Intel Xeon).", "Together these used 39 vCPU-hours."]}}